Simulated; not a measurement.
{"film": "amorphous Ga–Zn oxide (Ga:Zn = 2:1)", "defect": "one added H", "series": "Added H atoms in amorphous Ga–Zn oxide (Ga:Zn = 2:1), from site to site", "method": "Plane-wave PAW DFT in our DFT code, at the one k-point (¼, ¼, ¼) and at the film's own fixed lattice. r²SCAN found the structures, with the middle of a smooth cutoff at 330 eV in the searches and then at 540 eV. HSE06, DD-PBE0 and HISS are single points at those structures, at 510 eV. DD-PBE0 has 1/ε∞ = 0.313 of exact exchange, by the film's calculated ε∞, and HISS is a double range-separated hybrid. An even number of electrons was relaxed without spin, and then tested for a lower magnetic state in r²SCAN, but in the hybrids only at saddles with a narrow gap. \"HSE06, relaxed\" is no single point, but has each structure converged again in HSE06. At each charge DFT relaxed starting structures about the site, and for a full shell that stayed there a learned potential proposed more. The lowest form at the site was taken, which needn't be the lowest in the cell. Where hops were searched, it then settled, step by step, into any lower minimum that it reaches with its electrons kept, either over less than 0.2 eV or, if that minimum is no hop away, by a way no higher than its lowest hop. Values are for the settled form unless they say otherwise. H was searched throughout one sphere, of radius 3.5 Å about an O, so its forms lie at different places. At +1 it's a hydroxyl. At −1 it was searched as H⁻ on metal, and separately as a hydroxyl beside two electrons that metals trap within 4.2 Å of the H, and a level takes the lower of those in each method unless it says otherwise. That second search mostly began by drawing two metals together as the O between them made way. It had no learned potential, hops or settling, so how fast its form arises is unknown, and charge 0 wasn't started from it. A formation energy has the Fermi level at the conduction edge, counts O from ½O₂ and H from ½H₂ at rest, and has Kumagai and Oba's correction for a charge's images. A level (q/q′) is the Fermi level at which those charges tie. Levels are counted from the same method's conduction edge in the perfect cell, with its atoms at rest, so a negative one is in the gap and a positive one in the band. That edge is at Γ, from a 2×2×2 mesh. Electrons that spread over more than a quarter of the atoms are the band's, and give no value. Atoms' shares and charges, lengths and harmonic wavenumbers are r²SCAN's. A free energy adds the ideal gas and three modes for each atom that comes or goes, and no other change in the film's vibrations or edges. To see whether the glass itself had relaxed, each full shell's form was undone, with any missing O put back in the best of up to 25 holes. A form one hop away wasn't, and may include such a gain. It's the end of one of the lowest few hops, and others may end lower. In, Ga and Zn count as bonded to O within 2.65, 2.35 and 2.5 Å, and to H within 2.45, 2.2 and 2.25. A bond to O is broken or made if it passes that by 0.15 Å on both sides. Coordinates are in Å from the O, the vacant site, the H or the middle of two H.", "film's_making": "The film is modelled by 8 cubic, periodic and stoichiometric cells of 168 atoms, with no surface and no hydrogen of their own. A learned potential cooled each from a melt, at 10 K/ps from 1,900 to 700 K, at no pressure. r²SCAN relaxed the cells to zero pressure, though a cube keeps a shear stress of about 1 GPa, and aged them: it put a vacancy (neutral, and +2) or a proton at each O, or a hydride beside each metal atom, relaxed, undid that and relaxed again, and kept any form that was over 0.04 eV lower with no O–O or metal–metal bond. A wider search can still find lower ones. A sputtered or ALD film isn't made so, and its structure may differ.", "known_errors": "At 34 sites r²SCAN's search was repeated with twice the effort and another seed. Of their 60 forms, 49 kept their energy within 0.05 eV. Seven came out lower, by up to 0.4 eV (about 30% of r²SCAN's gap), and four higher, by up to 0.75. Forms in five compositions were relaxed again in cells eight times as large, in r²SCAN at the lower cutoff and with no new search. Some bare vacancies then gave their electrons to the band, and fell by 0.4 to 1.5 eV (30% of r²SCAN's gap or more), so the small cell can hold forms that a film wouldn't. They were all three neutral ones whose filled level lay within 0.3 eV of the conduction edge, three of 13 from there to 0.7, and seven of nine at +1 within 0.6, but none of 13 deeper forms. With electrons kept at the defect, 39 levels moved by 0.05 eV (root mean square; 4% of that gap), and 81 formation energies by 0.06, but 20 others, in which more than five atoms move over 0.5 Å, by 0.18 (15%). At the same structures, 16 r²SCAN levels differed in VASP by 0.04 eV, and 40 formation energies by 0.07 (root mean squares; 3 and 5% of the gap). From each method's conduction edge, 29 levels lay on average 0.57 eV higher in r²SCAN than in the RPA with G₀W₀'s edge, and 0.40 higher in HSE06 (19 and 14% of G₀W₀'s gap). DD-PBE0's and HISS's differed from the RPA's by 2 and 5% of it (root mean squares), though their gaps are 17% wider. Those tests were made before the hydroxyl was searched at −1. With about twice the starts its energy stayed within 0.05 eV at 17 of 24 sites, fell at six, by up to 0.3 eV (about 25% of r²SCAN's gap), and rose at one, by 0.4. A site then also starts from the whole cell's other minima, which lowered about one in eight, by a median of 0.3 eV and up to 1.2. Others may be missed by as much. In cells eight times as large, 20 forms with two electrons trapped beside one H were relaxed again too. Five of the nine whose filled level lay over r²SCAN's conduction edge or within 0.3 eV of it gave them to the band, but none of 11 deeper ones. With their electrons kept, their levels moved by 0.05 eV (root mean square; 3% of r²SCAN's gap). With the hydroxyl, 13 r²SCAN levels differed in VASP by 0.02 eV (2% of the gap), and 11 lay on average 0.57 eV over the RPA's, HSE06's 0.36 over, DD-PBE0's 0.04 under and HISS's 0.06 over (19, 12, 1 and 2% of G₀W₀'s gap). The correction for images puts its whole charge at the H, which by a model of two point charges lowers its level by about 0.02 eV.", "lab_check": "We found no measured thermodynamic level or formation energy of this defect in an amorphous film, so those and their trends with composition are unchecked. r²SCAN and HSE06 make H a shallow donor in crystalline ZnO, In₂O₃ and β-Ga₂O₃, as H or muonium is observed to be, while DD-PBE0 and HISS put its (+1/−1) level 0.3 eV under β-Ga₂O₃'s conduction edge. In dense amorphous InGaZnO₄ each method makes the lowest H⁺ stabler than the lowest H⁻ up to the conduction edge, in all eight cells, and in HSE06 no neutral atom was stable at any of 58 sites, as measured carriers and muons imply. A hydroxyl beside two trapped electrons, which was searched after that check, is stabler than the cell's lowest H⁺ at the edge in one of them in DD-PBE0 and HISS, and in none in r²SCAN or HSE06. With no bar set, H⁻'s filled level there (at the 50 or so sites where it stood out from the valence band) was on average 27% shallower in HSE06 than a measured state that grows with H but may be OH's, and 3 to 6% deeper in HISS and DD-PBE0. Five of hydrogen's harmonic wavenumbers in crystalline ZnO and In₂O₃ were 5.3% from measured ones in r²SCAN (root mean square, with the stretches' anharmonicity taken out), which just misses our bar of 5%. HSE06's gap of amorphous InGaZnO₄ is 21% under measured ones, and DD-PBE0's and HISS's are 8 to 9% over.", "cell": {"atoms": "Ga48 Zn24 O96", "side_Å": 12.69, "film's_density_g/cm³": 5.08}, "site": "cell 3, site 103, an O that was chosen at random, apart from its cell's others", "cell's_gap_eV": {"r²SCAN": 1.63, "HSE06": 2.83, "DD-PBE0": 4.18, "HISS": 3.8, "HSE06, relaxed": 2.89}, "calculated_static_permittivity_in_the_correction": 10.4, "charges": [{"charge": "+1", "starting_structures": "55, of which 14 went to another place or bonding", "hydrogen_is": "a hydroxyl", "hydrogen": [{"nearest_O_Å": 0.993, "next_O_Å": 1.68, "between_those_O_Å": 2.62, "nearest_O's_metals": "Ga at 1.84 Å (4 O), Ga at 1.92 Å (5 O)", "Bader_charge_e": 0.64}], "from_the_chosen_site_Å": 4.1, "film's_change": {"furthest_move": "Ga by 1.06 Å", "move_over_0.5_Å": "2 Ga, 1 Zn and 1 O", "bonds_broken": "2 Ga–O and 1 Zn–O", "bonds_made": "2 Ga–O and 1 Zn–O"}, "atoms_within_3.5_Å_xyz": "H 0.00 0.00 0.00; O 0.15 -0.98 0.08; O -0.79 1.47 0.22; Ga -1.53 -1.69 -0.12; Ga 0.45 1.77 1.55; Ga 1.79 -1.74 0.72; O 2.12 0.87 1.43; O -0.27 0.47 2.85; O 2.72 -0.86 -0.77; O -2.23 -1.20 -1.78; O -2.57 -1.51 1.34; Ga 3.25 0.74 -0.02; Ga -1.65 2.86 -0.55", "H's_wavenumbers_cm⁻¹": [3154, 1212, 719], "formation_energy_eV": {"r²SCAN": 0.03, "HSE06": 0.3, "DD-PBE0": 0.84, "HISS": 0.69, "HSE06, relaxed": 0.33}, "of_which_the_images'_correction_in_r²SCAN_eV": 0.13, "a_lower_form_one_hop_away": {"hop": "the proton moves to another O", "barrier_in_r²SCAN_eV": 0.72, "formation_energy_eV": {"r²SCAN": -0.1, "HSE06": 0.09, "DD-PBE0": 0.56, "HISS": 0.32, "HSE06, relaxed": 0.11}}, "to_add_for_a_free_energy_eV": {"for its H, against 0.05 bar of H₂": {"100 °C": 0.43}}}, {"charge": "0", "searched_without": "any start from the hydroxyl beside trapped electrons, which with one electron may be a form too, and the lowest", "starting_structures": "2, of which 1 trapped their charge elsewhere in the film and 1 gave electrons to the conduction band", "no_form": "r²SCAN found none here, and the hybrids weren't tried."}, {"charge": "−1", "searched_as": "H⁻ on metal", "starting_structures": "45, of which 3 gave electrons to the conduction band and 5 went to another place or bonding", "hydrogen_is": "H on metal", "hydrogen": [{"nearest_O_Å": 2.373, "its_metals": "Ga at 1.55 Å (3 O)", "Bader_charge_e": -0.42}], "from_the_chosen_site_Å": 2.94, "film's_change": {"furthest_move": "Ga by 1.24 Å", "move_over_0.5_Å": "1 Ga and 1 O", "bonds_broken": "2 Ga–O"}, "atoms_within_3.5_Å_xyz": "H 0.00 0.00 0.00; Ga 1.24 0.80 -0.46; O -2.05 -1.19 0.15; Ga -0.70 -2.26 0.84; O -0.81 0.02 -2.44; O 1.98 1.45 1.11; O 0.25 -1.51 2.24; O 0.57 2.34 -1.33; Ga -1.12 1.78 -1.80; O 0.74 -2.67 -0.24; O 2.38 -0.20 -1.46; O -0.79 1.23 2.51; O -2.21 1.93 -0.36; Ga -2.22 -0.97 -1.71; Ga -2.30 1.54 1.42; Ga 1.86 -1.95 -1.63; Ga 0.76 2.23 2.15", "H's_wavenumbers_cm⁻¹": [2038, 761, 647], "highest_filled_Kohn–Sham_level_with_over_8%_on_H,_where_near_or_over_the_valence_edge_eV": {"HSE06": -2.88, "DD-PBE0": -4.21, "HISS": -3.81, "HSE06, relaxed": -2.93}, "formation_energy_eV": {"r²SCAN": 1.19, "HSE06": 1.0, "DD-PBE0": 0.43, "HISS": 0.56, "HSE06, relaxed": 0.97}, "of_which_the_images'_correction_in_r²SCAN_eV": 0.12, "to_add_for_a_free_energy_eV": {"for its H, against 0.05 bar of H₂": {"100 °C": 0.33}}}, {"charge": "−1", "searched_as": "a hydroxyl beside two trapped electrons", "starting_structures": "88, of which 22 went to another place or bonding, 12 gave electrons to the conduction band and 2 trapped their charge elsewhere in the film", "hydrogen_is": "a hydroxyl", "hydrogen": [{"nearest_O_Å": 0.971, "next_O_Å": 2.38, "between_those_O_Å": 3.16, "nearest_O's_metals": "Ga at 1.87 Å (4 O), Ga at 2.03 Å (5 O)", "Bader_charge_e": 0.6}], "trapped_electrons": {"of_the_highest_filled_level": "Ga with 3 O has 25% (and gains 0.74 e), Zn with 3 O has 21% (and gains 0.41 e)", "closest_of_those_metals": "Ga–Zn at 2.42 Å, against 4.14 in the perfect film"}, "from_the_chosen_site_Å": 2.41, "film's_change": {"furthest_move": "Ga by 1.46 Å", "move_over_0.5_Å": "2 Ga and 3 O", "bonds_broken": "2 Ga–O and 1 Zn–O", "bonds_made": "3 Ga–O"}, "atoms_within_3.5_Å_xyz": "H 0.00 0.00 0.00; O 0.08 0.68 -0.69; Ga 1.83 1.33 -0.67; O 1.25 -0.69 1.91; O -1.93 -0.73 1.34; Ga -0.43 0.03 -2.55; O -1.49 -1.28 -1.80; O -0.13 -2.69 0.32; Ga -1.86 -2.06 -0.08; O 1.94 1.85 1.13; Ga -2.06 1.07 1.76; O -0.54 1.91 2.25; Ga 0.99 0.94 2.73; O 3.03 -0.13 -0.62; Ga 0.59 -2.41 1.96; O 1.48 0.37 -2.88; O -3.03 1.72 0.33", "H's_wavenumbers_cm⁻¹": [3647, 958, 642], "trapped_electrons'_Kohn–Sham_level_eV": {"r²SCAN": -0.71, "HSE06": -1.39, "DD-PBE0": -2.54, "HISS": -1.94, "HSE06, relaxed": -1.42}, "formation_energy_eV": {"r²SCAN": 1.34, "HSE06": 1.18, "DD-PBE0": 0.72, "HISS": 1.06, "HSE06, relaxed": 1.15}, "of_which_the_images'_correction_in_r²SCAN_eV": 0.09, "to_add_for_a_free_energy_eV": {"for its H, against 0.05 bar of H₂": {"100 °C": 0.44}}, "relaxed_at_+1,_in_r²SCAN_at_the_lower_cutoff": {"over_the_form_given_at_+1_eV": 0.88, "film's_furthest_atom_from_its_first_place_Å": 1.32}}], "level_(+1/−1)_from_the_conduction_edge_eV": {"r²SCAN": 0.58, "HSE06": 0.35, "DD-PBE0": -0.21, "HISS": -0.06, "HSE06, relaxed": 0.32}, "that_level_with_each_form_at_−1_eV": {"searched as H⁻ on metal": {"r²SCAN": 0.58, "HSE06": 0.35, "DD-PBE0": -0.21, "HISS": -0.06, "HSE06, relaxed": 0.32}, "searched as a hydroxyl beside two trapped electrons": {"r²SCAN": 0.66, "HSE06": 0.44, "DD-PBE0": -0.06, "HISS": 0.18, "HSE06, relaxed": 0.41}}, "that_level_with_the_lower_forms_one_hop_away_eV": {"r²SCAN": 0.64, "HSE06": 0.46, "DD-PBE0": -0.06, "HISS": 0.12, "HSE06, relaxed": 0.43}, "stable_charge_at_the_conduction_edge,_before_any_hop": {"r²SCAN": "+1", "HSE06": "+1", "DD-PBE0": "−1", "HISS": "−1", "HSE06, relaxed": "+1"}, "those_methods_agree_on_it": false, "repeats": [{"method": "Exact exchange with RPA correlation in our DFT code, on r²SCAN's orbitals, with a screening cutoff of 200 eV and at the same k-point and structures. The program warns of so coarse a mesh, but in one InGaZnO₄ cell a 2×2×2 one moved a level and two barriers by under 0.01 eV (about 1% of a barrier). The gap and the edge are G₀W₀'s, on r²SCAN, with a 2×2×2 mesh and a screening cutoff of 100 eV, and the images' correction is r²SCAN's.", "cell's_gap_eV": 3.5, "level_(+1/−1)_with_the_first_form_at_−1,_from_the_conduction_edge_eV": -0.2}], "notes": ["At charge +1, it settled outside the places or the bonding that were searched, and the values are for where it went.", "In HISS, the other charge is the stable one after that hop."], "note_on_the_runs": "A run of rough relaxations has up to four, with the time of all and the steps of the longest.", "run_times": ["rough r²SCAN relaxations of a search, in our DFT code, 56 runs (168 to 169 atoms): 66 to 3,391 s each on 4 vCPUs (AMD EPYC, Intel Xeon).", "relaxations with a learned potential, and not DFT, 2 runs (169 atoms): 4 to 6 s each on one shared H100.", "r²SCAN relaxation and single point, in our DFT code, 4 runs (168 to 169 atoms): 171 to 594 s each on 8 vCPUs (AMD EPYC, Intel Xeon).", "single points in HSE06, DD-PBE0, HISS, with the search for lower states, in our DFT code, 4 runs (168 to 169 atoms): 37 to 48 s each on one H100.", "HSE06 relaxation and single point, in our DFT code, 4 runs (168 to 169 atoms): 20 to 40 s each on one H100.", "r²SCAN force constants by finite differences, in our DFT code, 3 runs (169 atoms): 162 to 396 s each on 8 vCPUs (AMD EPYC).", "the molecule H₂ in each method, in our DFT code (2 atoms): 56 s on one H200.", "single point with r²SCAN, then GW, in our DFT code (168 atoms): 35 s on one H100.", "single point with r²SCAN, then the RPA, in our DFT code, 2 runs (169 atoms): 84 to 92 s each on one H100.", "single points in r²SCAN, HSE06, DD-PBE0, HISS, with the search for lower states, in our DFT code (168 atoms): 125 s on one H100.", "single points in HSE06, with the search for lower states, in our DFT code (168 atoms): 35 s on one H100."]}